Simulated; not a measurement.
{"material": "Ba3Al2Sn2", "space_group": "Immm (71)", "method": "Plane-wave PAW DFT in our DFT code, on a perfect, fully ordered crystal, which may really be disordered, or stable only at another pressure or temperature. The main method, r²SCAN, relaxed it at 0 K within its space group, and searched its primitive cell for a lower electronic or magnetic state. Its Fermi surface is in r²SCAN, PBEsol, LAK (the meta-GGA of Lebeda, Aschebrock and Kümmel), HSE06 and r²SCAN with spin–orbit coupling, all from that structure and any moments, with no further search. Spin–orbit coupling is left out unless it's named. The interpolated bands were cut into sheets at a row of energies, for a thermal mean at 295 K, and Chambers's formula was summed over the electrons' semiclassical orbits on them, without magnetic breakdown. Except in any section on phonons, the scattering isn't calculated. Every state is assumed to have either the same mean free path λ or the same relaxation time, whose size then cancels from the weak-field Hall coefficient. The Hall tensors for assumed scattering in r²SCAN, PBEsol, LAK, HSE06 and r²SCAN with spin–orbit coupling, at 295 and 0 K, and any bands' parts of them, come instead from further runs, in which our own code summed the weak-field limit of Chambers's formula over the sheets' triangles, with no orbits. Those sheets were cut at the usual accuracy.", "definitions": "The Hall tensor R is that of E = (R B) × J, and is negative for electrons. Its mean is a third of its trace. The Hall density is 1/|eR|, from that mean, and counts the carriers only for a single round pocket. ρλ is the resistivity times an equal path, and its mean is that of the mean conductivity. The Hall mobility is the size of the mean R over the mean resistivity, so in an anisotropic metal it mixes directions. It's left out where the anisotropy is extreme, or puts it above the mobility for every choice of axes. The ballistic conductance is per area of the named plane. x lies along a, y in the plane of a and b, and z at right angles to both.", "tests": "Our tests, as shares of a Hall tensor's largest component (or of 0.5e-10 m³/C, if that is more), for assumed scattering: in the main method, finer meshes and sheets moved about 4,000 metals' tensors at 0 K by a median 0.3%, about one in 100 by over 10%, and the worst by 56%. Our own sum over the triangles stands in for the orbits where the usual sheets failed, where ρλ differs over tenfold between directions, or where the tensors at 0 and 295 K lie very far apart. In PBEsol, VASP with BoltzTraP2 repeated 131 cells of up to 8 atoms within a median 2.5% for equal paths and 5% for equal times, though a tenth were over about 20% off, and the worst 73%. The finer settings moved the mean transverse magnetoresistance at 100 T nm by a median 0.3% of itself and up to 20%, where it's over 0.001%. HSE06's k-mesh is twice as coarse as the others', and neither it nor the phonons' meshes were tested.", "lab_check": "Our Hall coefficients missed their lab check, which was fixed beforehand for equal paths. In 15 nonmagnetic compounds at room temperature, two of them silicides and none an aluminide, the main method's differed from the measured ones by a median 59%, with one sign wrong, and 5 of 14 elements' signs were wrong too. For equal times the compounds' differed by 57%, with no sign wrong. With the phonons' own scattering they differed by 39%, with no sign wrong, in the 14 that gave a value. Most of the measurements are of films or were read off figures, and three doubtful ones were left out. Other studies of three of our worst misses, which we looked for only afterwards, differ from those used by up to tenfold and lie nearer to ours, so these figures may overstate our errors up to twofold.", "series": ["Crystals in Immm with 2 Al, 1+2 Ba and 2 X in the primitive cell: Hall coefficients"], "doubts": ["Some of these results are doubtful; see the notes after them."], "with_the_phonons'_scattering": "Its phonons weren't calculated, so its stability is unchecked too.", "Hall_coefficient_at_295_K_for_assumed_scattering_1e-10_m3_C": {"r²SCAN": {"equal_mean_free_paths": {"field along a": 11.9, "field along b": -35.1, "field along c": -3.23, "mean": -8.79}, "equal_relaxation_times": {"field along a": 26.8, "field along b": -13.1, "field along c": 6.51, "mean": 6.73}}, "PBEsol": {"equal_mean_free_paths": {"field along a": 13.2, "field along b": -16.8, "field along c": -0.969, "mean": -1.55}, "equal_relaxation_times": {"field along a": 20.9, "field along b": -7.23, "field along c": 3.25, "mean": 5.65}}, "LAK": {"equal_mean_free_paths": {"field along a": 13.5, "field along b": -36.2, "field along c": -3.66, "mean": -8.78}, "equal_relaxation_times": {"field along a": 32.0, "field along b": -14.6, "field along c": 8.66, "mean": 8.67}}, "HSE06": {"equal_mean_free_paths": {"field along a": 9.87, "field along b": -36.7, "field along c": -4.12, "mean": -10.3}, "equal_relaxation_times": {"field along a": 25.4, "field along b": -13.6, "field along c": 7.45, "mean": 6.41}}, "r²SCAN with spin–orbit coupling": {"equal_mean_free_paths": {"field along a": 11.7, "field along b": -35.1, "field along c": -3.32, "mean": -8.91}, "equal_relaxation_times": {"field along a": 26.5, "field along b": -13.0, "field along c": 6.57, "mean": 6.67}}}, "its_mean_for_equal_paths": {"sign": "All 5 methods with a value have it negative, though they share that assumption.", "range_across_methods_1e-10_m3_C": 8.75, "as_percent_of_their_mean_size": 110.0, "equal_times_give_the_opposite_sign_in": ["r²SCAN", "PBEsol", "LAK", "HSE06", "r²SCAN with spin–orbit coupling"]}, "by_band_in_r²SCAN_for_equal_paths": {"about": "The bands near the Fermi level, upwards in energy, but for those with next to no part. Two that a screw axis sticks together on a face of the zone count as one.", "bands": [{"percent_of_the_conductivity": 47.9, "part_of_the_mean_Hall_coefficient_1e-10_m3_C": -1.71}, {"percent_of_the_conductivity": 52.1, "part_of_the_mean_Hall_coefficient_1e-10_m3_C": -7.06}, {"percent_of_the_conductivity": 0.0, "part_of_the_mean_Hall_coefficient_1e-10_m3_C": -0.025}]}, "magnetoresistance": {"about": "The rise of the resistivity in a field, in % and to no finer than 0.001, for equal paths. It depends only on the field times the path. A mean is over fields and currents along x, y and z. These values have no lab check.", "transverse_mean": {"r²SCAN": {"100 T nm": 0.94, "1000 T nm": 44.0}, "PBEsol": {"100 T nm": 1.1, "1000 T nm": 44.0}, "LAK": {"100 T nm": 0.91, "1000 T nm": 44.0}, "HSE06": {"100 T nm": 0.92, "1000 T nm": 45.0}, "r²SCAN with spin–orbit coupling": {"100 T nm": 0.93, "1000 T nm": 44.0}}, "longitudinal_mean": {"r²SCAN": {"100 T nm": 0.23, "1000 T nm": 6.5}, "PBEsol": {"100 T nm": 0.27, "1000 T nm": 6.3}, "LAK": {"100 T nm": 0.22, "1000 T nm": 6.6}, "HSE06": {"100 T nm": 0.26, "1000 T nm": 7.7}, "r²SCAN with spin–orbit coupling": {"100 T nm": 0.23, "1000 T nm": 6.5}}, "in_r²SCAN_at_100_T_nm": {"field along x": {"current along x": 0.04, "current along y": 0.092, "current along z": 1.4}, "field along y": {"current along x": 0.33, "current along y": 0.036, "current along z": 2.1}, "field along z": {"current along x": 0.81, "current along y": 0.91, "current along z": 0.62}}}, "Fermi_surface": {"r²SCAN": {"rho_lambda_1e-16_ohm_m2": {"along a": 30.2, "along b": 45.2, "along c": 407.0, "mean": 52.0}, "mean_speed_1e5_m_s": 4.04, "ballistic_conductance_1e15_S_m2": {"(001)": 0.0456, "(100)": 0.196, "(010)": 0.149, "(110)": 0.188, "(101)": 0.192, "(011)": 0.145, "(111)": 0.185}}, "PBEsol": {"rho_lambda_1e-16_ohm_m2": {"along a": 26.6, "along b": 45.1, "along c": 328.0, "mean": 47.7}, "mean_speed_1e5_m_s": 3.81, "ballistic_conductance_1e15_S_m2": {"(001)": 0.0558, "(100)": 0.221, "(010)": 0.154, "(110)": 0.206, "(101)": 0.216, "(011)": 0.15, "(111)": 0.203}}, "LAK": {"rho_lambda_1e-16_ohm_m2": {"along a": 31.9, "along b": 46.6, "along c": 385.0, "mean": 54.1}, "mean_speed_1e5_m_s": 4.02, "ballistic_conductance_1e15_S_m2": {"(001)": 0.0449, "(100)": 0.187, "(010)": 0.144, "(110)": 0.179, "(101)": 0.183, "(011)": 0.141, "(111)": 0.177}}, "HSE06": {"rho_lambda_1e-16_ohm_m2": {"along a": 32.1, "along b": 44.9, "along c": 405.0, "mean": 53.6}, "mean_speed_1e5_m_s": 4.54, "ballistic_conductance_1e15_S_m2": {"(001)": 0.0446, "(100)": 0.187, "(010)": 0.149, "(110)": 0.181, "(101)": 0.183, "(011)": 0.145, "(111)": 0.178}}, "r²SCAN with spin–orbit coupling": {"rho_lambda_1e-16_ohm_m2": {"along a": 30.3, "along b": 45.2, "along c": 408.0, "mean": 52.1}, "mean_speed_1e5_m_s": 4.03, "ballistic_conductance_1e15_S_m2": {"(001)": 0.0455, "(100)": 0.196, "(010)": 0.149, "(110)": 0.187, "(101)": 0.192, "(011)": 0.145, "(111)": 0.185}}}, "at_0_K": {"Hall_coefficient_1e-10_m3_C": {"r²SCAN": {"equal_mean_free_paths": {"field along a": 12.0, "field along b": -36.3, "field along c": -4.03, "mean": -9.45}, "equal_relaxation_times": {"field along a": 25.0, "field along b": -15.1, "field along c": 5.61, "mean": 5.19}}, "PBEsol": {"equal_mean_free_paths": {"field along a": 13.5, "field along b": -17.5, "field along c": -3.35, "mean": -2.42}, "equal_relaxation_times": {"field along a": 19.5, "field along b": -8.74, "field along c": 2.35, "mean": 4.36}}, "LAK": {"equal_mean_free_paths": {"field along a": 13.6, "field along b": -36.4, "field along c": -4.05, "mean": -8.95}, "equal_relaxation_times": {"field along a": 30.4, "field along b": -16.3, "field along c": 7.92, "mean": 7.32}}, "HSE06": {"equal_mean_free_paths": {"field along a": 10.2, "field along b": -37.4, "field along c": -4.2, "mean": -10.5}, "equal_relaxation_times": {"field along a": 24.2, "field along b": -15.2, "field along c": 6.91, "mean": 5.32}}, "r²SCAN with spin–orbit coupling": {"equal_mean_free_paths": {"field along a": 11.9, "field along b": -36.4, "field along c": -4.08, "mean": -9.52}, "equal_relaxation_times": {"field along a": 24.8, "field along b": -14.9, "field along c": 5.65, "mean": 5.17}}}, "largest_change_of_a_component_with_finer_meshes_and_sheets_in_r²SCAN": {"equal_mean_free_paths": {"1e-10_m3_C": 0.042, "percent_of_the_largest_component": 0.1}, "equal_relaxation_times": {"1e-10_m3_C": 0.13, "percent_of_the_largest_component": 0.5}}}, "copper_calculated_likewise": {"Hall_coefficient_at_295_K_1e-10_m3_C": {"with_the_phonons'_scattering": {"r²SCAN": -0.399, "PBEsol": -0.389, "RPBE": -0.477}, "equal_mean_free_paths": {"r²SCAN": -0.357, "PBEsol": -0.358, "LAK": -0.35, "HSE06": -0.375}, "equal_relaxation_times": {"r²SCAN": -0.452, "PBEsol": -0.453, "LAK": -0.444, "HSE06": -0.472}}, "transverse_magnetoresistance_at_100_T_nm_percent": {"r²SCAN": 0.027, "PBEsol": 0.027, "LAK": 0.027, "HSE06": 0.028}}, "structure_in_r²SCAN": {"conventional_cell": {"lengths_A": [4.6141, 5.286, 20.7199], "angles_deg": [90.0, 90.0, 90.0]}, "primitive_vectors_A": [[-2.307, 2.643, 10.3599], [2.307, -2.643, 10.3599], [2.307, 2.643, -10.3599]], "fractional_sites": [["Ba", 0.0, 0.0, 0.0], ["Ba", 0.182, 0.682, 0.5], ["Ba", 0.818, 0.318, 0.5], ["Al", 0.4384, 0.4384, 0.0], ["Al", 0.5616, 0.5616, 0.0], ["Sn", 0.3645, 0.8645, 0.5], ["Sn", 0.6355, 0.1355, 0.5]]}, "notes_on_the_results": {"doubts": ["The mean Hall coefficient's sign depends on the scattering: r²SCAN's for equal paths is the opposite of that for equal times, and so may be wrong.", "In r²SCAN its ρλ differs 13-fold between directions, so a polycrystal's Hall coefficient can lie far from this mean."]}, "run_times": ["relaxation of the crystal in our DFT code, with no result as it ran out of memory: 451 s on 32 vCPUs (AMD EPYC).", "r²SCAN relaxation of the crystal, with a search for lower electronic states, in our DFT code (7 atoms): 108 s on one H100.", "r²SCAN Fermi sheets at 295 K, with their orbits in a magnetic field, in our DFT code (7 atoms): 138 s on 16 vCPUs (Intel Xeon).", "r²SCAN Fermi sheets at 0 K, with their orbits in a magnetic field, in our DFT code, 2 runs (7 atoms): 42 to 89 s each on 16 vCPUs (AMD EPYC).", "PBEsol Fermi sheets at 295 K, with their orbits in a magnetic field, in our DFT code (7 atoms): 37 s on 16 vCPUs (AMD EPYC).", "PBEsol Fermi sheets at 0 K, with their orbits in a magnetic field, in our DFT code (7 atoms): 61 s on 16 vCPUs (AMD EPYC 9755).", "LAK Fermi sheets at 295 K, with their orbits in a magnetic field, in our DFT code (7 atoms): 65 s on 16 vCPUs (AMD EPYC).", "LAK Fermi sheets at 0 K, with their orbits in a magnetic field, in our DFT code (7 atoms): 53 s on 16 vCPUs (AMD EPYC).", "HSE06 Fermi sheets at 295 K, with their orbits in a magnetic field, in our DFT code (7 atoms): 205 s on 16 vCPUs (Intel Xeon).", "HSE06 Fermi sheets at 0 K, with their orbits in a magnetic field, in our DFT code (7 atoms): 221 s on 16 vCPUs (Intel Xeon).", "r²SCAN with spin–orbit coupling Fermi sheets at 295 K, with their orbits in a magnetic field, in our DFT code (7 atoms): 152 s on 16 vCPUs (AMD EPYC).", "r²SCAN with spin–orbit coupling Fermi sheets at 0 K, with their orbits in a magnetic field, in our DFT code (7 atoms): 165 s on 16 vCPUs (AMD EPYC).", "r²SCAN Fermi sheets at 295 K, for the sum over their triangles, in our DFT code (7 atoms): 164 s on 16 vCPUs (Intel Xeon).", "PBEsol Fermi sheets at 295 K, for the sum over their triangles, in our DFT code (7 atoms): 94 s on 16 vCPUs (AMD EPYC).", "LAK Fermi sheets at 295 K, for the sum over their triangles, in our DFT code (7 atoms): 125 s on 16 vCPUs (AMD EPYC).", "HSE06 Fermi sheets at 295 K, for the sum over their triangles, in our DFT code (7 atoms): 264 s on 16 vCPUs (AMD EPYC).", "r²SCAN with spin–orbit coupling Fermi sheets at 295 K, for the sum over their triangles, in our DFT code, in which at least one calculation stopped for want of memory (7 atoms): 171 s on 16 vCPUs (AMD EPYC).", "r²SCAN with spin–orbit coupling Fermi sheets at 295 K, for the sum over their triangles, in our DFT code (7 atoms): 560 s on 32 vCPUs (AMD EPYC).", "r²SCAN Fermi sheets at 0 K, for the sum over their triangles, in our DFT code (7 atoms): 160 s on 16 vCPUs (Intel Xeon)."]}